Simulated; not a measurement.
{"formula": "Sr2NiZn2As3", "space_group": "P6_3/mmc", "property": "magnetic ground state among collinear orders", "method": {"name": "r²SCAN", "program": "dft", "known_error": "On metals of V to Ni other than oxides and halides in our tests, it told rightly whether a magnet has a net moment or is an antiferromagnet in 82 of 96, made strong magnets' net moments 14% too large on average, and gave moments to 13 of 22 that have no magnetic order. Its competing phases and elements may have used any of our builds. Put on one zero, their energies agreed within 0.13 meV per atom in nine of ten, but about one magnetic run in fifty ended in another state."}, "notes": ["The moments are spins alone, and a site's is that within a sphere whose radius is about 0.4 of its atom's shortest bond.", "Moments that are too large can reverse the polarisation's sign, as they do in iron.", "In our tests r²SCAN made most magnetic metals' net moments too large, a few by over half. A weak moment can be several times too large, and even a large one may not be real."], "caution": "Some of these results are doubtful; see the notes after them.", "structure": {"cell": {"a": 4.156, "c": 23.515}, "sites": [["Sr", "4e", 0, 0, 0.1562], ["Ni", "2c", "1/3", "2/3", 0.25], ["Zn", "4f", "1/3", "2/3", 0.5396], ["As", "2d", "1/3", "2/3", 0.75], ["As", "4f", "1/3", "2/3", 0.0709]], "relaxed_in": "r²SCAN", "starting_structure": "a calculated one, made by putting other elements into a structure from the Materials Project or the Crystallography Open Database and relaxing it with the learned potential PET-OMat"}, "values": {"magnetic_order": "ferromagnetic", "kind_of_order_is_decided_in_this_method": false, "net_moment_μB_per_formula_unit": 0.27, "magnetisation_T": 0.018, "site_moments_μB": {"Ni": 0.23}, "spin_polarisation_at_fermi_level_percent": -59, "list_of_orders": [{"order": "parallel spins", "energy_meV_per_magnetic_atom": 0}, {"order": "spins opposed in half of the Ni–Ni pairs at 12.00 Å", "energy_meV_per_magnetic_atom": 0.0}, {"order": "spins opposed in all of the Ni–Ni pairs at 12.00 Å", "energy_meV_per_magnetic_atom": 0.1}, {"order": "no moments", "energy_meV_per_magnetic_atom": 19.2}]}, "ground_state": {"method": "r²SCAN", "program": "dft", "energy_above_hull_meV_per_atom": 42}, "notes_on_the_results": {"notes": ["By their coarse meshes of k-points, the list's energies can be several meV off.", "The polarisation is averaged over about 0.1 eV, and is negative since it favours the minority spin.", "The magnetic order is undecided, since the lowest states are too close to rank with confidence. The values are for one of them. DFT often gives a metal weak moments that the real one lacks, so this one's may not be real.", "This is the lowest state found from eight collinear starts. The list's distances and energies, per Ni, are from rougher runs with fewer k-points, on the structure relaxed from parallel spins. With the full k-points, and relaxed only where that promised a gain, the best other state (spins opposed in all of the pairs at 12.00 Å) lies within 0.1 meV per Ni of it."]}}